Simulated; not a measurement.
{"formula": "Y6GeSe3S2", "space_group": "C2/m", "property": "orbital make-up of the electronic states", "method": {"name": "r²SCAN, with Löwdin's projections of the states", "program": "our DFT code", "known_error": "In our tests on 61 crystals, our DFT code and VASP agreed within 0.05 eV on a centre and 1 point on a share nine times in ten, but another choice of orbitals often changes a share by 10 to 60% of itself, and typically moves a centre by 0.1 eV, or by 0.3 for an early metal's d and 0.7 for a metal's p."}, "notes": ["Our DFT code projects the states on free atoms' orbitals, made orthogonal by Löwdin's method, and our own script averages over energy, so counts and shares are approximate.", "A shell's centre is the mean energy of the middle 80% of its filled states, over all its element's atoms, and its marks are the means around their 10% and 90% points. Its count includes its share of the bonds, so a formally empty shell has one too.", "Energies are from the Fermi level, and states are counted down to −17 eV. A shell may have gaps between its marks, so its centre is a mean and needn't be a level. Weight in a distant band can pull a mark far out, and the centre too.", "Densities of states are of both spins, and are converged to about 5%, except beside narrow peaks and in dips. Those at the Fermi level are averaged over about 0.1 eV, so beside a steep edge they take in its tail.", "The rest of the states lies in shells that aren't named, such as most elements' outer s, or in no orbital, as between the atoms. Most metals' empty p shells aren't projected on, so their neighbours' counts and shares take in part of that weight.", "The d shell of Y is wide enough to take in part of the neighbours' states, so its weight in the filled states and at the Fermi level can be too high.", "These states are calculated without spin–orbit coupling, which would split Se 4p."], "values": {"filled_shells": {"Y 4d": {"electrons_per_atom": 2.1, "centre_eV": null, "lower_mark_eV": null, "upper_mark_eV": -0.4}, "Ge 4s": {"electrons_per_atom": 1.3, "centre_eV": -8.91, "lower_mark_eV": -9.0, "upper_mark_eV": -7.7}, "Ge 4p": {"electrons_per_atom": 3.2, "centre_eV": -2.33, "lower_mark_eV": -3.7, "upper_mark_eV": -1.9}, "Se 4p": {"electrons_per_atom": 4.7, "centre_eV": -4.91, "lower_mark_eV": -6.1, "upper_mark_eV": -3.9}, "S 3p": {"electrons_per_atom": 4.6, "centre_eV": -5.52, "lower_mark_eV": -6.3, "upper_mark_eV": -4.5}}, "states_at_the_fermi_level_per_eV_per_atom": 0.35, "mean_states_per_eV_per_atom_in_ranges_from_the_fermi_level": {"−1.5 to 0 eV": 0.22, "−0.3 to 0 eV": 0.35, "0 to 0.3 eV": 0.4, "0 to 1.5 eV": 0.54}, "shares_at_the_fermi_level_percent": {"Y 4d": 83, "Se 4p": 5, "Ge 4p": 3, "S 3p": 2, "the rest": 6}, "states_at_the_fermi_level_per_eV_per_atom_of_its_element": {"Y 4d": 0.59, "Ge 4s": 0.005, "Ge 4p": 0.11, "Se 4p": 0.076, "S 3p": 0.047}}, "structure": {"cell": {"a": 6.965, "b": 12.052, "c": 7.066, "beta": 109.13}, "sites": [["Y", "4i", 0.2563, 0, 0.7682], ["Y", "8j", 0.2438, 0.1669, 0.2315], ["Ge", "2a", 0, 0, 0], ["Se", "2d", 0, 0.5, 0.5], ["Se", "4h", 0, 0.167, 0.5], ["S", "4g", 0, 0.3334, 0]], "relaxed_in": "r²SCAN", "starting_structure": "a calculated one from the Alexandria database"}, "ground_state": {"method": "r²SCAN", "program": "our DFT code", "energy_above_hull_meV_per_atom": 2, "magnetic_order": "none"}, "notes_on_the_results": {"notes": ["Part of Y 4d lies far down, among the s bands, which pull its lower mark down to −10.3 eV, and can pull its centre too, which comes out at −3.72 eV, so neither is given as a value.", "Within 1.5 eV of the Fermi level the density of states, per eV and atom and averaged over about 0.1 eV, is highest (0.83) at the upper end of that range. Within 1.5 eV of the Fermi level it is lowest (0.063) at the lower end of that range."]}, "run_times": {"this_property": ["Our DFT code, r²SCAN single point with density of states (12 atoms, 6×6×6 k-mesh, 1,440-point k-mesh for the density of states): 72 s on 16 vCPUs (AMD EPYC)."]}}